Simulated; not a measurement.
{"formula": "SrNiF5", "space_group": "C2/c", "property": "relaxed structure and formation energy", "method": {"name": "r²SCAN+U (U = 2.4 eV on Ni)", "program": "dft", "known_error": "On oxides and halides with a U in our tests, it missed measured formation enthalpies by 0.03 eV per atom and volumes by 1% on average. Its competing phases and elements may have used any of our builds. Put on one zero, their energies agreed within 0.13 meV per atom in nine of ten, but about one magnetic run in fifty ended in another state."}, "notes": ["A learned potential took the relaxation's first steps, and DFT finished it. No distortion of lower symmetry was looked for, except any that an order of spins or orbitals brings, so the crystal may be unstable against one.", "The hull is built from a list of measured and predicted phases of these elements, in the same method. Most of those were relaxed by a learned potential and then loosely by DFT, which in a few left the potential's cell as it was.", "The energies of the metals with a U, and of O₂, F₂ and Cl₂, each have a shift that is fitted to measured formation enthalpies.", "In our tests on fluorides of Cr and Co, the method favoured the metal's higher valence by about 0.2 eV per metal atom, which bears on the energy above the hull.", "A label such as F1 counts that element's sites, in the structure's order.", "The formation energy is relative to fcc Sr (ferromagnetic in r²SCAN, unlike the real metal; the moments lower that metal by about 8 meV per Sr atom), Ni's fitted energy and F₂'s fitted energy.", "In our tests on five chlorides and bromides, the gap in r²SCAN with a U was up to 1.5 eV too narrow. We have tested no fluoride, whose gap may be several eV too narrow.", "r²SCAN+U can choose the wrong magnetic order, or give one to a crystal that really has none."], "caution": "Some of these results are doubtful; see the notes after them.", "structure": {"cell": {"a": 9.234, "b": 6.414, "c": 7.973, "beta": 115.95}, "sites": [["Sr", "4e", 0, 0.4496, 0.25], ["Ni", "4a", 0, 0, 0], ["F", "4e", 0, 0.0619, 0.25], ["F", "8f", 0.0154, 0.2833, 0.977], ["F", "8f", 0.2134, 0.0221, 0.6105]], "relaxed_in": "r²SCAN+U (U = 2.4 eV on Ni)", "before_relaxation": {"source": "a calculated one, made by putting other elements into a structure from the Materials Project or the Crystallography Open Database and relaxing it with the learned potential PET-OMat", "space_group": "C2/c", "cell": {"a": 9.296, "b": 6.629, "c": 7.953, "beta": 115.03}, "sites": [["Sr", "4e", 0, 0.449, 0.25], ["Ni", "4a", 0, 0, 0], ["F", "4e", 0, 0.0704, 0.25], ["F", "8f", 0.0154, 0.283, 0.9734], ["F", "8f", 0.2152, 0.0219, 0.6097]]}}, "values": {"formation_energy_eV_per_atom": -2.896, "energy_above_hull_meV_per_atom": 31, "band_gap_eV": 1.81, "gap_is_direct": false, "least_direct_gap_eV": 1.92, "density_g_per_cm3": 3.77, "volume_Å3_per_atom": 15.17, "magnetic_order": "antiferromagnetic", "kind_of_order_is_decided_in_this_method": true, "net_moment_μB_per_formula_unit": 0.0, "dimensions_of_bonding": 3, "is_polar": false, "nearest_neighbours_Å": {"Ni–F": 1.78, "Sr–F": 2.39}, "neighbours": {"Sr": "7 F at 2.39 to 2.49 Å [distorted SrF₇ pentagonal bipyramid]", "Ni": "6 F (2 at 1.78, 2 at 1.84 and 2 at 2.03 Å) [NiF₆ octahedron, uneven bonds, angles 86 to 94°]", "F1": "2 Ni at 2.03 Å (157° apart) and 1 Sr at 2.49 Å", "F2": "1 Ni at 1.84 Å and 2 Sr at 2.45 and 2.48 Å", "F3": "1 Ni at 1.78 Å and 1 Sr at 2.39 Å"}, "shortest_distances_of_other_pairs_Å": {"Sr–Ni": 3.51, "Ni–Ni": 3.99}, "lowest_mixture_of_other_formulas": [{"formula": "SrNiF6", "space_group": "R-3m", "share_of_atoms": 0.571, "formation_energy_eV_per_atom": -2.655, "structure_is_from": "the Materials Project"}, {"formula": "NiF2", "space_group": "P4_2/mnm", "share_of_atoms": 0.214, "formation_energy_eV_per_atom": -2.309, "structure_is_from": "the Materials Project"}, {"formula": "SrF2", "space_group": "Fm-3m", "share_of_atoms": 0.214, "formation_energy_eV_per_atom": -4.254, "structure_is_from": "the Materials Project"}], "energy_above_that_mixture_meV_per_atom": 28}, "notes_on_the_results": {"notes": ["Through its 7 F, Sr shares edges with 2 Sr and 2 Ni, and corners with 4 Ni. Through its 6 F, Ni shares edges with 2 Sr, and corners with 4 Sr and 2 Ni (Ni–F–Ni 157°).", "The crystal lies 31 meV per atom above another structure of this formula, one built by analogy with a form of BaMnF₅, in space group P2_12_12_1. That structure has a formation energy of −2.927 eV per atom and 12.9 Å³ per atom, and is listed with 28 atoms in its primitive cell. On its own mesh of k-points, that structure's gap is 1.3 eV in r²SCAN+U (a full calculation may find another magnetic order, and a gap that differs by about 1 eV).", "The relaxed crystal is itself among the listed phases, one built by analogy with a form of CaNiF₅.", "Occupations of the d shells' natural orbitals, out of 1 for each spin, with U = 2.4 eV on Ni: Ni, majority 1.00 × 3, 0.99, 0.45 and minority 1.00 × 3, 0.31, 0.19.", "The electrons with a U may settle in several states, and this is the lowest that a search found in this cell.", "The band gap is indirect, from the zone-boundary point k = (0.5, 0.5, −0.5) to the zone-boundary point k = (1, 0, 0). The least direct gap lies at the zone-boundary point k = (1, 0, −0.5). Here k is in the reciprocal axes of the conventional cell."]}, "run_times": {"relaxation_and_ground_state": ["The learned potential PET-OMat, first guess at the structure, which DFT may not use (14 atoms): 9 s on 4 vCPUs (AMD EPYC).", "r²SCAN+U single point, 11 runs (14 atoms): from 11 s (48 k-points, light settings) to 22 s (45 k-points, spin-polarised) on 4 vCPUs (AMD EPYC), summing to 2.9 min.", "r²SCAN+U single point, 9 runs (spin-polarised): from 8 s (28 atoms, 24 k-points, light settings) to 33 s (14 atoms, 189 k-points) on 16 vCPUs (AMD EPYC), summing to 2.4 min.", "r²SCAN+U search for the lowest filling of the orbitals, 3 runs (14 atoms, spin-polarised, light settings): from 16 s to 4.7 min (both of those: 15 k-points) on 4 vCPUs (AMD EPYC), summing to 7.3 min.", "r²SCAN+U relaxation, 2 runs (14 atoms, spin-polarised): 16 s (48 k-points, 5 steps) and 24 s (100 k-points, 6 steps) on 16 vCPUs (AMD EPYC).", "r²SCAN+U single point with band energies, 2 runs (14 atoms, 189 k-points, spin-polarised): 27 s (bands at 110 k-points) and 35 s (bands at 190 k-points) on 16 vCPUs (AMD EPYC).", "Together these used 1.8 vCPU-hours."]}}